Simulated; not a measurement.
{"formula": "La4RuRh", "space_group": "C2/c", "property": "orbital make-up of the electronic states", "method": {"name": "r²SCAN, with Löwdin's projections of the states", "program": "our DFT code", "known_error": "In our tests on 61 crystals, our DFT code and VASP agreed within 0.05 eV on a centre and 1 point on a share nine times in ten, but another choice of orbitals often changes a share by 10 to 60% of itself, and typically moves a centre by 0.1 eV, or by 0.3 for an early metal's d and 0.7 for a metal's p."}, "notes": ["Our DFT code projects the states on free atoms' orbitals, made orthogonal by Löwdin's method, and our own script averages over energy, so counts and shares are approximate.", "A shell's centre is the mean energy of the middle 80% of its filled states, over all its element's atoms, and its marks are the means around their 10% and 90% points. Its count includes its share of the bonds, so a formally empty shell has one too.", "Energies are from the Fermi level, and states are counted down to −12 eV, or −17 for La 5d. A shell may have gaps between its marks, so its centre is a mean and needn't be a level. Weight in a distant band can pull a mark far out, and the centre too.", "Densities of states are of both spins, and are converged to about 5%, except beside narrow peaks and in dips. Those at the Fermi level are averaged over about 0.1 eV, so beside a steep edge they take in its tail.", "The rest of the states lies in shells that aren't named, such as most elements' outer s, or in no orbital, as between the atoms. Most metals' empty p shells aren't projected on, so their neighbours' counts and shares take in part of that weight.", "The d shell of La is wide enough to take in part of the neighbours' states, so its weight in the filled states and at the Fermi level can be too high.", "The f shell of La is empty in the free atom, so its count is mixed in from other states, and its weight in the filled states and at the Fermi level depends much on the projection."], "structure": {"cell": {"a": 8.54, "b": 15.541, "c": 7.056, "beta": 127.18}, "sites": [["La", "8f", 0.2362, 0.1973, 0.2386], ["La", "8f", 0.2511, 0.0512, 0.7466], ["Ru", "4e", 0, 0.0948, 0.25], ["Rh", "4e", 0, 0.5858, 0.25]], "relaxed_in": "r²SCAN", "starting_structure": "a calculated one from the Alexandria database"}, "values": {"filled_shells": {"La 5d": {"electrons_per_atom": 2.1, "centre_eV": -1.83, "lower_mark_eV": -3.2, "upper_mark_eV": -0.4}, "La 4f": {"electrons_per_atom": 0.2, "centre_eV": -1.98, "lower_mark_eV": -2.9, "upper_mark_eV": -0.4}, "Ru 4d": {"electrons_per_atom": 7.4, "centre_eV": -2.31, "lower_mark_eV": -3.0, "upper_mark_eV": -1.6}, "Rh 4d": {"electrons_per_atom": 8.3, "centre_eV": -2.78, "lower_mark_eV": -3.2, "upper_mark_eV": -2.1}}, "states_at_the_fermi_level_per_eV_per_atom": 0.85, "mean_states_per_eV_per_atom_in_ranges_from_the_fermi_level": {"−1.5 to 0 eV": 0.66, "−0.3 to 0 eV": 0.56, "0 to 0.3 eV": 0.92, "0 to 1.5 eV": 1.24}, "shares_at_the_fermi_level_percent": {"La 5d": 69, "La 4f": 6, "Ru 4d": 5, "Rh 4d": 3, "the rest": 17}, "states_at_the_fermi_level_per_eV_per_atom_of_its_element": {"La 5d": 0.88, "La 4f": 0.082, "Ru 4d": 0.24, "Rh 4d": 0.14}}, "ground_state": {"method": "r²SCAN", "program": "our DFT code", "energy_above_hull_meV_per_atom": 24, "magnetic_order": "none"}, "notes_on_the_results": {"notes": ["Within 1.5 eV of the Fermi level the density of states, per eV and atom and averaged over about 0.1 eV, is highest (1.68) at the upper end of that range. Within 1.5 eV of the Fermi level it is lowest (0.37) at −0.30 eV."]}, "run_times": {"this_property": ["Our DFT code, r²SCAN single point with density of states (12 atoms, 6×6×6 k-mesh, 11×11×11 k-mesh for the density of states): 2.7 min on 16 vCPUs (Intel Xeon)."]}}